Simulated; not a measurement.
{"formula": "SnSiSe4", "space_group": "P-42c", "property": "electronic permittivity and Born charges", "method": {"name": "HSE06 perturbation theory, with the ions held, on the structure from r²SCAN+rVV10", "program": "dft", "known_error": "In our tests of HSE06 on 19 crystals without moments, the electronic permittivity was typically 2% from the measured one, and at worst 35% too low."}, "notes": ["The indices and the reflectance, at normal incidence, hold well below the gap and above the vibrations, and the polarisability is by Clausius and Mossotti's relation. A single permittivity is a mean over directions, and the single index and the reflectance follow from the mean electronic permittivity. The principal indices are listed lowest first, and the birefringence is their spread.", "Tensors have x along a and y in the plane of a and b, and a Born tensor is that of the atom at its site's listed position, with a row for each direction of the field.", "The structure's stability wasn't tested in HSE06.", "The values leave out spin–orbit coupling."], "caution": "Some of these results are doubtful; see the notes after them.", "values": {"electronic_permittivity": 6.55, "refractive_index": 2.56, "principal_refractive_indices": [2.55, 2.55, 2.578], "birefringence": 0.029, "reflectance_below_the_gap": 0.192, "electronic_polarisability_Å3_per_formula_unit": 25.8, "electronic_permittivity_tensor": [[6.5, 0, 0], [0, 6.5, 0], [0, 0, 6.65]], "born_charges_e": [{"site": "Sn", "mean": 3.11, "tensor": [[3.04, 0.89, 0], [-0.89, 3.04, 0], [0, 0, 3.26]]}, {"site": "Si", "mean": 2.69, "tensor": [[3.63, 0, 0], [0, 1.56, 0], [0, 0, 2.87]]}, {"site": "Se", "mean": -1.45, "tensor": [[-0.86, -0.03, -0.07], [-0.07, -1.95, -0.78], [0.02, -0.87, -1.53]]}]}, "structure": {"cell": {"a": 5.861, "c": 9.689}, "sites": [["Sn", "2e", 0, 0, 0], ["Si", "2b", 0.5, 0, 0.25], ["Se", "8n", 0.2544, 0.2829, 0.6296]], "relaxed_in": "r²SCAN+rVV10", "starting_structure": "a calculated one from the Alexandria database"}, "ground_state": {"method": "r²SCAN+rVV10", "program": "dft", "energy_above_hull_meV_per_atom": 33, "magnetic_order": "none"}, "notes_on_the_results": {"notes": ["Those differ slightly, which adds to the error of any difference between the runs, and can by itself fail a check.", "The field's k-mesh was a little too coarse. So HSE06's response is corrected by two thirds of the change that r²SCAN shows from that mesh to a converged one, since HSE06's electronic permittivity changed by about that share in our tests. Uncorrected, the mean electronic permittivity is 6.34.", "Where the gap without exact exchange is narrow or closed, as it is here, HSE06's electronic permittivity can be far off.", "The remaining notes are on the crystal's structure and ground state.", "At its size, the gap in r²SCAN+rVV10 is typically 20 to 40% too narrow, by our tests, and can be under half the real one."]}, "run_times": {"this_property": ["HSE06 single point (12 atoms, 36 k-points): 43 s on 16 vCPUs (Intel Xeon).", "HSE06 DFPT permittivity and Born charges with their ground state (12 atoms, 36 k-points): 35 min on 32 vCPUs (Intel Xeon).", "r²SCAN DFPT permittivity and Born charges with their ground state (12 atoms, 36 k-points): 2.0 min on 16 vCPUs (Intel Xeon).", "r²SCAN DFPT permittivity and Born charges with their ground state (12 atoms, 128 k-points, 432-point k-mesh for the density and further k-points of its own for the field's response): 2.1 min on 16 vCPUs (Intel Xeon).", "Together these used 20 vCPU-hours."]}}